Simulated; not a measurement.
{"formula": "Nb4CoAs", "space_group": "P4/mcc", "property": "Bader charges", "method": {"name": "r²SCAN, with Bader's analysis of the density", "program": "our DFT code", "known_error": "In our tests on over 100 crystals, our DFT code's and VASP's mean charges of an element differed by 0.01 e in the median, and by about 0.3 e at most, in perchlorates, where our DFT code's match a calculation with all the electrons."}, "notes": ["A Bader charge is not an oxidation state: in a salt it's usually smaller, and in an alloy it also counts how the atoms share the space.", "Our own script averages the atoms' charges, and gives any maximum of the density on a bond between two like atoms of a non-metal or metalloid to those atoms.", "Electrons between the atoms, as in an electride, count as an atom's unless the density has a maximum there.", "The remaining notes are on the crystal's structure and ground state.", "r²SCAN puts the magnetic metals Cr, Fe and Co too low in energy beside many of their compounds, so one that has been made can seem unstable, most of all where that element is among its competing phases."], "values": {"mean_charges_e": {"Nb": 0.63, "Co": -1.32, "As": -1.2}, "mean_basin_volumes_Å3": {"Nb": 16.3, "Co": 14.5, "As": 18.2}}, "structure": {"cell": {"a": 6.208, "c": 5.079}, "sites": [["Nb", "8m", 0.1478, 0.329, 0], ["Co", "2a", 0, 0, 0.25], ["As", "2c", 0.5, 0.5, 0.25]], "relaxed_in": "r²SCAN", "starting_structure": "a calculated one from the Alexandria database"}, "ground_state": {"method": "r²SCAN", "program": "our DFT code", "energy_above_hull_meV_per_atom": 74, "magnetic_order": "none"}, "run_times": {"this_property": ["Our DFT code, r²SCAN single point with Bader charges (12 atoms, 432 k-points): 60 s on 4 vCPUs (AMD EPYC)."]}}